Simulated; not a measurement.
{"material": "amorphous SiO₂/largely crystalline HfO₂ with an oxide layer of 50% Al and 50% W", "family": "dipole layers between amorphous silica and largely crystalline hafnia", "design": {"dopant": "Al", "codopant": "W", "share": 50}, "added_cations_1e14_per_cm2": {"Al": 3.63, "W": 3.63}, "method": "Learned potentials made this structure. NEP89 quenched the two films, and PET-MAD relaxed them, and then, with every mass set to 25 u, melted the middle of the stack at 5000 K, held it at 3200 K for 4.5 ps, cooled it to 1400 K in 9 ps and then to 100 K, and relaxed it. r²SCAN at 500 eV (PAW, Γ point, dipole correction) then relaxed it for up to 12 steps, towards 0.12 eV/Å. Atoms tagged 0 stayed where the potentials put them, and those tagged 2 moved as one body. The undoped stacks' and crystalline oxides' values were calculated beforehand in the DFT code, with the same PAW files. A threshold shift is the vacuum step of a blank, which is the same stack with a layer of HfO₂, less this stack's.", "check_against_measurements": "This method missed its check: for six elements, differences between mean shifts were 0.32 V off, where 0.25 was allowed and predicting no change gives 0.44. That supports a large change's direction, and not its size. The other quantities are unchecked. Measured with Al alone, in other stacks: +40 mV for each 10¹⁴/cm² (Suarez-Segovia et al., IEEE Electron Device Letters), and +0.12 V for 0.56 nm of its oxide (Zheng et al., IEEE Transactions on Electron Devices, 2022). No measured shift was compared for W.", "limits": "There is no silicon channel, gate metal or fixed charge, and the layer was put at the interface by hand. The potentials have no explicit long-range electrostatics. PET-MAD's energies favour large dipoles more than r²SCAN's do, so it probably exaggerates differences between layers. The slab's free faces can set its gap. The melt's height is fixed by an assumed volume for each oxide, which the added thickness mostly repeats.", "note": "This is one small glass. Its step scatters from glass to glass by 0.6 to 1.2 V, depending on the layer, so only the mean of many is a prediction. A state's shares are as the DFT code divides it among the atoms, and another division would give other shares.", "zero_of_the_shifts": "The blank only adds HfO₂ to HfO₂, which should shift nothing, yet its vacuum step lies 0.26 ± 0.05 V from that of the stack with no layer, for an unknown cause. So the zero of these shifts is unsure by about that much, and those from the blank were mostly more negative than the measured ones.", "threshold_shift_of_all_cells_V": {"mean": 0.095, "standard_error": 0.073, "cells": 124, "mean_from_the_stack_with_no_layer": 0.362}, "r2SCAN": {"vacuum_step_hafnia_less_silica_eV": -0.77, "slab_gap_eV": 3.249, "highest_filled_state_shares": {"O": 0.95, "Si": 0.0, "Hf": 0.04, "W": 0.0, "Al": 0.01}, "lowest_empty_state_shares": {"O": 0.39, "Si": 0.01, "Hf": 0.02, "W": 0.55, "Al": 0.04}, "threshold_shift_V": -0.236, "largest_force_left_eV_per_angstrom": 0.162, "dopants": {"Al": {"effective_coordination_number": 4.34, "oxygen_bond_angstrom": 1.813, "share_of_its_oxygens_on_Si": 0.07, "share_of_its_oxygens_on_Hf": 0.4}, "W": {"effective_coordination_number": 4.0, "oxygen_bond_angstrom": 1.79, "share_of_its_oxygens_on_Si": 0.06, "share_of_its_oxygens_on_Hf": 0.41}}, "Si_O_Si_bridges": 47, "oxygens_on_one_Si": 2, "O_O_bonds": 0}, "structure_from_the_learned_potentials": {"cell_angstrom": [10.5, 10.5, 30.0], "elements": "O Si O Si O O O O O O Si O Si O O O O Si O Si O O O Si O O Si O O O O Si Si Si O O Si O Si O O O O O O O Si Si Si O Si O Si Si O Si O O O O Si O Si Si O O O O O O Si O O Hf O O Hf Hf Hf Hf O Hf O O Hf O Hf Hf Hf Hf O Hf O O O Hf O O Hf Hf O O O O O O O O O O O Hf Hf O O O O O Hf O Hf Hf O Hf Hf O O O Hf O O O O O O O Hf O O O O O O O O W O O W O Al O O O O W Al O O O W O O O O Al O O Al O", "tags": "01110011101001001010010001100110000011100011000111010000011110111111101121121222211212222111122112211222212212121121222121121112222112111112121111111111111111111111111111", "positions_angstrom": [[3.092, 1.121, 7.783], [0.275, 8.655, 11.561], [5.374, 5.902, 9.906], [5.822, 9.108, 10.98], [2.183, 6.984, 5.992], [3.866, 6.94, 8.033], [1.734, 2.176, 9.837], [10.184, 8.201, 10.111], [2.765, 0.769, 11.831], [9.058, 6.115, 8.701], [2.807, 9.889, 10.936], [5.565, 9.463, 7.625], [1.804, 0.98, 8.748], [0.207, 5.712, 10.64], [3.583, 2.873, 5.969], [0.832, 9.074, 6.63], [9.299, 1.454, 10.223], [8.568, 6.41, 7.191], [1.976, 10.108, 9.569], [7.041, 9.083, 8.186], [3.903, 4.361, 8.266], [10.371, 7.469, 12.594], [1.005, 6.893, 8.304], [4.42, 4.039, 6.752], [9.868, 6.897, 6.301], [5.442, 7.786, 11.811], [6.817, 1.221, 12.137], [9.535, 0.22, 5.622], [8.294, 2.97, 8.252], [0.468, 2.062, 12.166], [4.352, 9.654, 10.568], [8.001, 0.454, 6.155], [0.483, 0.132, 6.357], [3.167, 1.306, 6.178], [6.786, 10.088, 5.417], [8.024, 4.979, 6.568], [2.966, 5.011, 11.844], [7.215, 6.006, 11.754], [8.042, 4.637, 12.045], [7.524, 7.674, 7.433], [7.779, 2.079, 5.976], [0.487, 0.898, 7.804], [6.845, 8.832, 9.753], [9.446, 5.016, 12.826], [7.997, 10.326, 7.684], [5.934, 3.531, 6.958], [3.774, 6.914, 6.388], [8.153, 2.56, 9.852], [1.933, 2.134, 11.453], [1.921, 8.723, 11.637], [7.532, 3.424, 6.9], [4.487, 5.409, 12.339], [3.947, 5.738, 9.139], [5.308, 9.598, 6.028], [4.627, 8.132, 5.676], [0.841, 7.464, 6.78], [4.285, 0.281, 5.61], [6.789, 1.93, 10.62], [6.632, 10.117, 11.915], [10.146, 10.076, 11.954], [9.693, 1.117, 11.774], [4.343, 5.45, 5.924], [10.36, 6.723, 9.439], [5.644, 6.229, 11.475], [8.458, 3.921, 10.664], [1.704, 5.551, 12.732], [2.818, 3.4, 11.887], [2.858, 5.634, 10.334], [8.362, 1.392, 12.673], [1.712, 0.873, 5.546], [0.18, 5.908, 12.252], [6.937, 3.769, 12.818], [3.8, 3.156, 22.576], [6.611, 8.413, 19.305], [6.183, 5.751, 15.058], [9.001, 8.402, 24.531], [1.599, 8.673, 18.931], [10.298, 3.151, 24.159], [2.386, 8.404, 23.058], [5.05, 3.152, 24.16], [6.521, 10.152, 22.768], [6.709, 1.279, 19.22], [5.41, 10.119, 18.7], [9.05, 6.651, 22.573], [9.382, 10.09, 20.446], [9.0, 1.404, 24.53], [10.297, 6.651, 24.158], [10.299, 10.151, 24.16], [7.635, 1.402, 23.055], [1.573, 4.691, 18.926], [2.626, 8.513, 20.856], [4.143, 3.182, 20.437], [2.789, 10.337, 18.98], [9.05, 10.15, 22.573], [3.752, 8.405, 24.534], [6.757, 4.739, 19.125], [7.732, 4.828, 17.212], [3.751, 4.908, 24.535], [2.385, 4.905, 23.059], [3.829, 6.778, 20.366], [2.816, 3.006, 18.961], [0.942, 4.902, 24.581], [3.751, 1.405, 24.533], [9.001, 4.903, 24.532], [1.272, 6.654, 22.77], [5.094, 10.246, 15.9], [9.051, 3.152, 22.572], [6.194, 8.401, 24.579], [10.478, 1.402, 20.858], [6.523, 3.151, 22.77], [7.955, 1.429, 20.875], [5.049, 10.151, 24.16], [1.457, 1.414, 19.431], [7.986, 8.386, 20.983], [6.193, 1.401, 24.582], [7.705, 6.669, 19.069], [1.272, 3.152, 22.772], [1.272, 10.154, 22.771], [7.636, 4.902, 23.055], [7.236, 3.096, 15.245], [2.384, 1.403, 23.059], [9.185, 6.666, 20.518], [2.154, 6.676, 19.05], [7.635, 8.402, 23.056], [4.129, 10.117, 20.498], [5.139, 5.158, 20.316], [5.212, 1.327, 20.676], [3.8, 10.153, 22.575], [5.048, 6.651, 24.159], [6.521, 6.651, 22.768], [3.801, 6.655, 22.575], [7.912, 4.792, 20.89], [10.451, 8.217, 20.262], [0.943, 8.402, 24.583], [6.361, 8.042, 17.108], [2.712, 1.429, 21.003], [9.423, 3.147, 20.467], [4.55, 7.741, 18.75], [2.661, 4.836, 20.81], [0.943, 1.401, 24.583], [0.273, 5.448, 17.24], [6.193, 4.901, 24.581], [5.306, 8.45, 20.905], [5.61, 3.06, 18.956], [0.32, 3.025, 18.933], [10.35, 6.916, 16.362], [5.41, 5.54, 17.468], [4.518, 3.863, 14.99], [4.23, 5.26, 16.103], [10.412, 5.088, 20.215], [2.707, 8.166, 15.263], [2.982, 8.749, 16.88], [0.289, 10.318, 18.939], [5.592, 1.359, 13.279], [3.663, 6.69, 15.173], [4.359, 0.36, 14.414], [4.75, 8.969, 17.338], [7.908, 10.023, 19.103], [1.062, 7.465, 15.126], [2.823, 4.801, 17.058], [8.117, 2.947, 16.792], [3.213, 1.483, 14.937], [8.648, 6.913, 15.834], [9.738, 2.648, 16.37], [8.123, 3.072, 18.904], [6.191, 4.142, 14.339], [7.297, 1.396, 17.242], [3.369, 9.348, 14.062], [6.976, 6.442, 16.485], [0.017, 8.156, 17.574]]}, "structure_after_r2SCAN": {"cell_angstrom": [10.5, 10.5, 30.0], "elements": "O Si O Si O O O O O O Si O Si O O O O Si O Si O O O Si O O Si O O O O Si Si Si O O Si O Si O O O O O O O Si Si Si O Si O Si Si O Si O O O O Si O Si Si O O O O O O Si O O Hf O O Hf Hf Hf Hf O Hf O O Hf O Hf Hf Hf Hf O Hf O O O Hf O O Hf Hf O O O O O O O O O O O Hf Hf O O O O O Hf O Hf Hf O Hf Hf O O O Hf O O O O O O O Hf O O O O O O O O W O O W O Al O O O O W Al O O O W O O O O Al O O Al O", "tags": "01110011101001001010010001100110000011100011000111010000011110111111101121121222211212222111122112211222212212121121222121121112222112111112121111111111111111111111111111", "positions_angstrom": [[3.092, 1.121, 7.783], [0.432, 8.671, 11.544], [5.386, 5.929, 9.882], [5.89, 9.13, 10.992], [2.183, 6.984, 5.992], [3.866, 6.94, 8.033], [1.772, 2.197, 9.809], [10.24, 8.207, 10.136], [2.858, 0.783, 11.756], [9.058, 6.115, 8.701], [2.906, 9.905, 10.886], [5.565, 9.463, 7.625], [1.804, 0.98, 8.748], [0.272, 5.75, 10.65], [3.583, 2.873, 5.969], [0.832, 9.074, 6.63], [9.414, 1.474, 10.197], [8.568, 6.41, 7.191], [2.016, 10.106, 9.549], [7.041, 9.083, 8.186], [3.903, 4.361, 8.266], [10.562, 7.531, 12.632], [1.005, 6.893, 8.304], [4.42, 4.039, 6.752], [9.868, 6.897, 6.301], [5.581, 7.792, 11.816], [7.013, 1.242, 12.16], [9.535, 0.22, 5.622], [8.294, 2.97, 8.252], [0.596, 2.119, 12.15], [4.437, 9.636, 10.501], [8.001, 0.454, 6.155], [0.483, 0.132, 6.357], [3.167, 1.306, 6.178], [6.786, 10.088, 5.417], [8.024, 4.979, 6.568], [3.061, 5.017, 11.843], [7.268, 5.925, 11.674], [8.215, 4.671, 12.055], [7.524, 7.674, 7.433], [7.779, 2.079, 5.976], [0.487, 0.898, 7.804], [6.917, 8.878, 9.762], [9.582, 5.128, 12.833], [7.997, 10.326, 7.684], [5.934, 3.531, 6.958], [3.774, 6.914, 6.388], [8.267, 2.588, 9.86], [2.048, 2.155, 11.415], [2.078, 8.706, 11.594], [7.532, 3.424, 6.9], [4.559, 5.444, 12.327], [3.947, 5.738, 9.139], [5.308, 9.598, 6.028], [4.627, 8.132, 5.676], [0.841, 7.464, 6.78], [4.285, 0.281, 5.61], [6.923, 1.996, 10.683], [6.628, 10.184, 11.938], [10.36, 10.119, 11.899], [9.867, 1.138, 11.735], [4.343, 5.45, 5.924], [10.368, 6.731, 9.446], [5.709, 6.229, 11.451], [8.616, 3.927, 10.684], [1.815, 5.543, 12.747], [2.953, 3.404, 11.844], [2.88, 5.637, 10.338], [8.556, 1.332, 12.662], [1.712, 0.873, 5.546], [0.325, 5.974, 12.263], [7.373, 3.831, 13.108], [5.445, 3.515, 22.845], [8.21, 8.783, 19.539], [7.592, 5.973, 15.361], [10.646, 8.762, 24.8], [3.214, 9.004, 19.155], [11.942, 3.51, 24.428], [4.031, 8.763, 23.327], [6.694, 3.511, 24.429], [8.166, 10.511, 23.038], [8.31, 1.642, 19.464], [7.016, 10.474, 18.931], [10.695, 7.01, 22.842], [10.996, 10.429, 20.703], [10.645, 1.764, 24.8], [11.942, 7.01, 24.428], [11.944, 10.51, 24.429], [9.279, 1.761, 23.324], [3.134, 5.04, 19.283], [4.239, 8.886, 21.133], [5.754, 3.522, 20.711], [4.414, 10.676, 19.205], [10.694, 10.51, 22.842], [5.396, 8.764, 24.803], [8.357, 5.093, 19.414], [9.174, 5.144, 17.438], [5.396, 5.267, 24.804], [4.03, 5.264, 23.328], [5.417, 7.125, 20.665], [4.419, 3.373, 19.256], [2.587, 5.261, 24.85], [5.396, 1.764, 24.802], [10.646, 5.262, 24.8], [2.917, 7.013, 23.039], [6.311, 10.531, 16.182], [10.696, 3.511, 22.841], [7.839, 8.76, 24.848], [12.096, 1.733, 21.127], [8.168, 3.51, 23.039], [9.574, 1.794, 21.121], [6.694, 10.51, 24.429], [3.069, 1.755, 19.701], [9.602, 8.743, 21.232], [7.838, 1.76, 24.85], [9.3, 7.02, 19.307], [2.917, 3.511, 23.04], [2.917, 10.513, 23.04], [9.28, 5.261, 23.324], [9.015, 3.505, 15.328], [4.029, 1.762, 23.328], [10.782, 7.018, 20.783], [3.722, 7.012, 19.386], [9.279, 8.761, 23.325], [5.741, 10.45, 20.752], [6.744, 5.528, 20.585], [6.838, 1.665, 20.921], [5.445, 10.512, 22.844], [6.693, 7.01, 24.428], [8.166, 7.01, 23.037], [5.446, 7.014, 22.844], [9.512, 5.142, 21.151], [12.045, 8.541, 20.485], [2.588, 8.761, 24.852], [7.826, 8.367, 17.346], [4.343, 1.768, 21.26], [11.013, 3.474, 20.732], [6.062, 8.159, 19.062], [4.28, 5.187, 21.113], [2.588, 1.76, 24.852], [1.655, 5.801, 17.711], [7.838, 5.26, 24.85], [6.955, 8.815, 21.168], [7.21, 3.425, 19.241], [1.916, 3.368, 19.237], [11.775, 7.2, 16.715], [6.858, 5.913, 17.813], [6.073, 3.953, 15.644], [5.701, 5.514, 16.486], [12.007, 5.421, 20.574], [4.076, 8.255, 15.616], [4.409, 8.915, 17.202], [1.907, 10.654, 19.215], [6.015, 1.537, 13.449], [5.159, 6.896, 15.438], [5.232, 0.599, 14.884], [6.224, 9.292, 17.632], [9.516, 10.387, 19.35], [2.486, 7.499, 15.403], [4.229, 5.171, 17.386], [9.69, 3.313, 16.998], [4.062, 1.604, 15.588], [10.087, 7.24, 16.136], [11.335, 2.991, 16.706], [9.726, 3.428, 19.13], [7.603, 4.322, 14.75], [8.795, 1.807, 17.431], [4.382, 9.56, 14.43], [8.415, 6.767, 16.72], [1.567, 8.54, 17.791]]}, "run_times": ["melt and quench of 2 cells with the learned potential PET-MAD, 64 runs (170 atoms): 2,884 to 5,459 s each on 4 vCPUs (AMD EPYC).", "r²SCAN relaxation, 127 runs (170 atoms): 126 to 1,342 s each on 16 vCPUs (AMD EPYC, Intel Xeon).", "HSE06 single point, 4 runs (170 atoms): 478 to 1,537 s each on 16 vCPUs (AMD EPYC, Intel Xeon)."]}